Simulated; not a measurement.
{"formula": "SrFeF5", "space_group": "Immm", "property": "refractive index and optical absorption", "method": {"name": "r²SCAN+U by independent particles, moved to HSE06's gap, without excitons, local fields, phonons or spin–orbit coupling", "program": "dft", "known_error": "We have no test on magnets, and in our tests on 54 other crystals with direct gaps over 1.2 eV, it missed the refractive index measured below the gap by 3% on average."}, "notes": ["In a magnet one shift for all transitions is crude, and those within an ion's own shell, which colour many such crystals, are missing.", "The onsets share the error of HSE06's gap. In our tests on 44 magnetic insulators of 3d metals, HSE06 missed the measured gap, mostly an edge of absorption, by 0.7 eV on average, and was usually too wide.", "The remaining notes are on the crystal's structure and ground state.", "In our tests on five chlorides and bromides, the gap in r²SCAN with a U was up to 1.5 eV too narrow. We have tested no fluoride, whose gap may be several eV too narrow.", "r²SCAN+U can choose the wrong magnetic order, or give one to a crystal that really has none."], "values": {"refractive_index_at_long_wavelengths": 1.46, "electronic_permittivity": 2.12, "refractive_index_at_589_nm": 1.47, "refractive_index_at_589_nm_by_polarisation": {"along a": 1.47, "along b": 1.45, "along c": 1.49}, "birefringence_at_long_wavelengths": 0.036, "birefringence_at_589_nm": 0.04, "abbe_number": 48, "onset_of_direct_absorption_at_1_per_μm_eV": 5.83, "onset_above_band_gap_eV": 0.83, "onset_of_direct_absorption_at_10_per_μm_eV": 6.27, "direct_absorption_at_589_nm_per_μm": 0, "efficiency_of_an_ideal_solar_cell_0.5_μm_thick_by_direct_absorption_percent": 0.0}, "structure": {"cell": {"a": 3.977, "b": 6.771, "c": 8.512}, "sites": [["Sr", "2a", 0, 0, 0], ["Fe", "2c", 0.5, 0.5, 0], ["F", "2d", 0.5, 0, 0.5], ["F", "4h", 0, 0.2882, 0.5], ["F", "4i", 0, 0, 0.2782]], "relaxed_in": "r²SCAN+U (U = 2.5 eV on Fe)", "starting_structure": "a calculated one from the Open Quantum Materials Database"}, "ground_state": {"method": "r²SCAN+U", "program": "dft", "energy_above_hull_meV_per_atom": 45, "magnetic_order": "antiferromagnetic"}, "notes_on_the_results": {"notes": ["Every transition is moved up by 1.32 eV, which makes the least direct gap 5.01 eV, as in HSE06. That is also its band gap, to within 0.02 eV.", "The transition across r²SCAN+U's least direct gap is forbidden or nearly so: its Kane energy 2|p|²/m is under 0.01 eV. The first transition at that point whose mean Kane energy is 1 eV or more lies 1.65 eV higher.", "Direct absorption that is under 1 per μm, but can still matter in a thick piece, begins at the least direct gap of 5.01 eV.", "Some polarisation reaches 1 per μm at 5.79 eV, and at 5.90 eV all of them do, a spread of 0.10 eV. By axis, it is first reached at 5.83 eV along a, 5.79 eV along b and 5.90 eV along c.", "Up to 12 eV, the mean ε₂, smoothed by 0.1 eV, has peaks of 1.9 at 6.7 eV, 0.97 at 7.9 eV and 1.4 at 8.9 eV.", "The remaining notes are on the crystal's structure and ground state.", "The crystal's relaxation began in space group P-1 with 7 atoms in the primitive cell, and ended within 0.03 Å of the higher symmetry of space group Immm.", "The crystal lies 45 meV per atom above another structure of this formula, a measured one (COD 1525539) in space group P2_1/c."]}, "run_times": {"this_property": ["HSE06 single point with band energies (14 atoms, 36 k-points, bands at 8 k-points, spin-polarised): 38 s on 16 vCPUs (Intel Xeon).", "r²SCAN+U single point with independent-particle optics (14 atoms, 225 k-points, 129 bands, k·p interpolation between the k-points, spin-polarised): 1.8 min on 16 vCPUs (Intel Xeon).", "r²SCAN+U single point with independent-particle optics (14 atoms, 225 k-points, 1 k-point for the optics, 47 empty bands, spin-polarised): 91 s on 16 vCPUs (Intel Xeon).", "Together these used 64 vCPU-minutes."]}}